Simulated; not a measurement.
{"material": "amorphous Ta₅₈Bi₁₉Ti₁₆Ba₇ oxide", "nominal_atomic_percent": {"Ba": 2.24, "Bi": 6.08, "O": 68.0, "Ta": 18.56, "Ti": 5.12}, "how_its_cells_were_made": "The learned potential PET-MAD-S 1.6 cooled 6 melts of about 97 atoms (starting temperature 3900 to 4500 K) at 86 to 99 K/ps, with its pressure corrected to DFT's, to 45% of their starting temperature, and then to 300 K in a few ps. VASP, in r²SCAN+rVV10 without spin, then relaxed each glass's atoms and volume at 0 K. Springs kept the hot anions from pairing. So fast a quench leaves more disorder than a real glass has, and the composition may really crystallise or unmix.", "cell": "Number 6 of 6. One cell's values scatter about the glass's.", "atoms_in_the_cell": {"Ba": 2, "Bi": 6, "O": 66, "Ta": 18, "Ti": 5}, "structure": {"method": "A learned potential's quench, last relaxed in r²SCAN+rVV10 by our DFT code.", "cubic_cell_side_angstrom": 10.937, "positions_angstrom": {"Ba": [[6.86, 8.12, 6.14], [2.56, 7.26, 3.48]], "Bi": [[10.43, 6.63, 6.69], [3.6, 3.95, 1.41], [9.15, 10.81, 1.81], [5.26, 2.08, 9.92], [7.53, 4.44, 4.95], [7.59, 4.54, 0.81]], "O": [[7.56, 3.35, 9.47], [8.21, 1.35, 6.61], [3.36, 2.38, 0.01], [6.67, 9.17, 2.12], [1.36, 0.25, 8.46], [8.87, 9.89, 5.6], [7.96, 4.1, 7.19], [10.9, 8.04, 5.04], [0.08, 0.57, 6.12], [1.53, 4.55, 0.86], [0.23, 5.17, 9.32], [10.39, 2.79, 8.0], [8.57, 9.36, 10.66], [4.89, 0.86, 2.38], [5.96, 5.83, 7.11], [9.52, 3.62, 5.07], [1.88, 7.17, 10.8], [9.72, 9.03, 3.21], [8.69, 6.53, 4.97], [6.08, 0.23, 8.49], [3.05, 6.57, 6.59], [6.83, 2.21, 4.72], [3.68, 10.53, 6.95], [10.93, 6.84, 1.88], [1.1, 10.54, 3.47], [3.08, 10.7, 0.96], [0.18, 3.18, 2.88], [9.97, 4.54, 0.64], [6.2, 10.48, 5.08], [7.66, 6.22, 9.63], [8.65, 0.89, 9.29], [10.37, 7.52, 10.13], [5.83, 5.77, 1.23], [2.74, 2.44, 2.75], [4.72, 8.29, 7.67], [9.64, 0.59, 3.92], [9.03, 7.88, 7.77], [3.76, 9.92, 3.22], [4.89, 3.37, 3.52], [0.08, 5.74, 4.16], [5.8, 6.72, 4.02], [4.48, 8.03, 1.85], [2.83, 8.98, 8.9], [6.39, 0.28, 0.28], [3.28, 0.93, 4.81], [0.83, 4.54, 6.61], [9.39, 1.96, 0.98], [1.14, 1.18, 1.26], [8.18, 6.74, 2.32], [4.93, 9.22, 10.61], [1.55, 2.47, 5.27], [5.21, 4.38, 8.95], [4.13, 3.8, 6.18], [5.91, 2.98, 0.97], [2.76, 4.82, 8.66], [1.62, 9.69, 5.95], [3.94, 8.59, 5.31], [3.72, 0.42, 9.5], [2.34, 2.37, 7.7], [2.42, 4.6, 4.1], [0.9, 2.47, 10.09], [7.64, 3.67, 2.77], [7.45, 0.66, 2.91], [6.89, 8.92, 8.9], [0.89, 10.06, 10.63], [1.0, 7.89, 7.79]], "Ta": [[7.92, 0.53, 4.91], [8.64, 2.38, 8.11], [9.74, 7.14, 3.41], [5.01, 9.92, 1.47], [10.74, 10.03, 4.89], [0.04, 2.86, 1.04], [4.79, 9.78, 8.83], [1.11, 8.46, 9.7], [4.14, 5.17, 7.38], [0.35, 3.92, 4.65], [1.98, 0.79, 10.3], [6.19, 7.22, 2.35], [1.88, 0.79, 6.69], [2.83, 8.47, 6.97], [0.33, 5.92, 0.2], [6.23, 2.23, 2.8], [1.16, 3.8, 8.33], [2.56, 0.54, 2.67]], "Ti": [[7.44, 10.58, 9.83], [4.36, 10.34, 5.02], [8.4, 7.91, 9.43], [6.92, 4.94, 8.51], [3.26, 3.14, 4.59]]}}, "density": {"method": "The volume that VASP's r²SCAN+rVV10 gave after the learned potential's quench.", "known_error": "It was 4% from the measured density (root mean square) in 45 oxide glasses and dense films.", "g_per_cm3": 7.72}, "thermal_conductivity": {"method": "Calculated by the harmonic theory of Allen and Feldman, in r²SCAN+rVV10 without spin, by our plane-wave PAW DFT code. That relaxed the cell's atoms again at its volume, to 0.003 eV/Å, and found its force constants by perturbation theory, at 500 eV and Γ. They were interpolated to 4×4×4 wavevectors, with the long-ranged forces of the Born charges. A mode's diffusivity sums its couplings to the others by the heat flux, and we gave that sum's delta function a Gaussian's standard deviation of 1.1 meV, which is four spacings of the lower half of the modes. The modes have Bose–Einstein statistics, and the structure is frozen at every temperature. Anharmonicity, the long free paths of sound waves, any electrons' heat and a film's interfaces are left out.", "known_error": "It usually reads low, and it failed its check on films. For about 55 bulk oxide glasses at room temperature, it gave a median 0.8 of the measured value, and 0.65 to 1.1 for eight in ten. About a quarter of those were measured as diffusivities, which we multiplied by our own heat capacities. For 19 oxide and nitride films the median was 0.8 too, but that range was 0.5 to 1.6, and it predicted the changes between one laboratory's films no better than assuming none. In–Zn and In–Ga–Zn oxides read 0.45 to 0.75, and no oxide of Hf or Zr could be checked. Other temperatures are nearly unchecked, and the cold values can be much lower still, as Si₃N₄'s was at 100 K.", "cautions": ["Some of these results are doubtful; see the notes after them."], "at_300_k_w_per_m_k": 0.711, "along_x_y_and_z_at_300_k_w_per_m_k": [0.682, 0.739, 0.713], "by_temperature_w_per_m_k": {"100 K": 0.344, "150 K": 0.479, "200 K": 0.582, "250 K": 0.657, "300 K": 0.711, "400 K": 0.781, "500 K": 0.82, "600 K": 0.844}, "notes_on_the_results": {"cautions": ["In this cell, some interpolated modes away from Γ are imaginary, and are left out."]}}, "dielectric_response": {"method": "Perturbation theory in r²SCAN+rVV10 by our DFT code, on a shifted 2×2×2 mesh, with the ions' part from the harmonic modes at Γ. One soft mode can dominate that part in a cell.", "known_error": "These weren't themselves checked against measurements. In 356 oxide cells both constants were a median 2% above those of a method in VASP, whose static constant erred by about 25% against measured oxides. That one was 1.6 to 1.8 times too high for five of nine films with much La or Zr, and only 0.4 to 0.6 of the four highest measured constants, those of Nb₂O₅, SrTa₂O₆, LaLuO₃ and a bismuth borate.", "electronic_dielectric_constant": 4.83, "static_dielectric_constant": 31.3, "mean_born_charges_e": {"Ba": 2.99, "Bi": 4.64, "O": -2.58, "Ta": 6.26, "Ti": 4.71}}, "run_times": ["r²SCAN+rVV10 relaxation, perturbation theory with a field and Allen–Feldman sums in our DFT code (97 atoms): 576 s on 16 vCPUs (AMD EPYC)."]}